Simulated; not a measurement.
{"formula": "Mn2O3F", "space_group": "C2", "property": "electric field gradients and quadrupole couplings", "method": {"name": "r²SCAN+U (U = 1.7 eV on Mn)", "program": "dft", "known_error": "In our tests on 74 crystals, none a known magnet or with a U, 83 quadrupole couplings lay typically 10% from the measured ones, but small ones can be far off, and in four salts with nearly degenerate d orbitals Fe's Mössbauer splittings were mostly 1.6 to 3 times too large."}, "notes": ["The gradients are for atoms at rest. Vzz is the tensor's principal value of largest size. A coupling is the size of eQVzz/h, for the isotope's tabulated quadrupole moment Q (Stone, IAEA, INDC(NDS)-0833, 2021). A site's number counts its element's sites in the structure's order.", "The gradients are those of the magnetic state, whose order, uneven filling of the orbitals or slight distortion can give a site a gradient or an asymmetry that the structure's symmetry forbids. Where it makes a site's atoms differ, the largest is given. An NQR line leaves out the hyperfine field of that order, which would split it.", "The remaining notes are on the crystal's structure and ground state.", "r²SCAN+U can choose the wrong magnetic order, or give one to a crystal that really has none."], "caution": "Some of these results are doubtful; see the notes after them.", "structure": {"cell": {"a": 8.596, "b": 6.525, "c": 8.621, "beta": 92.65}, "sites": [["Mn", "2a", 0, 0, 0], ["Mn", "2b", 0, 0.4551, 0.5], ["Mn", "4c", 0.1248, 0.4711, 0.1244], ["Mn", "4c", 0.1256, 0.9884, 0.6261], ["Mn", "4c", 0.2496, 0.4519, 0.7491], ["O", "2a", 0, 0.2853, 0], ["O", "2b", 0, 0.1677, 0.5], ["O", "4c", 0.0275, 0.9764, 0.2223], ["O", "4c", 0.0285, 0.4643, 0.7202], ["O", "4c", 0.2221, 0.9786, 0.0304], ["O", "4c", 0.2226, 0.463, 0.526], ["O", "4c", 0.2476, 0.6627, 0.2506], ["F", "2a", 0, 0.6999, 0], ["F", "2b", 0, 0.7764, 0.5], ["F", "4c", 0.2399, 0.7573, 0.7424]], "relaxed_in": "r²SCAN+U (U = 1.7 eV on Mn)", "starting_structure": "a calculated one from the Materials Project"}, "values": {"sites": {"Mn1": {"Vzz_1e21_V_per_m2": -2.21, "asymmetry": 0.66, "Vzz_axis": "at 90° to its shortest bond (to O)", "isotope": "55Mn", "quadrupole_coupling_size_MHz": 17.7, "highest_NQR_line_MHz": 4.95}, "Mn2": {"Vzz_1e21_V_per_m2": 3.25, "asymmetry": 0.88, "Vzz_axis": "along b (along its bonds to F and O)", "isotope": "55Mn", "quadrupole_coupling_size_MHz": 25.9, "highest_NQR_line_MHz": 6.98}, "Mn3": {"Vzz_1e21_V_per_m2": -1.64, "asymmetry": 0.65, "Vzz_axis": "towards a neighbouring O", "isotope": "55Mn", "quadrupole_coupling_size_MHz": 13.1, "highest_NQR_line_MHz": 3.66}, "Mn4": {"Vzz_1e21_V_per_m2": -3.19, "asymmetry": 0.97, "Vzz_axis": "towards a neighbouring O", "isotope": "55Mn", "quadrupole_coupling_size_MHz": 25.5, "highest_NQR_line_MHz": 6.77}, "Mn5": {"Vzz_1e21_V_per_m2": -2.66, "asymmetry": 0.87, "Vzz_axis": "at 89° to its shortest bond (to O)", "isotope": "55Mn", "quadrupole_coupling_size_MHz": 21.3, "highest_NQR_line_MHz": 5.75}, "O1": {"Vzz_1e21_V_per_m2": -11.8, "asymmetry": 0.53, "isotope": "17O", "quadrupole_coupling_size_MHz": 7.28, "highest_NQR_line_MHz": 2.08}, "O2": {"Vzz_1e21_V_per_m2": -14.5, "asymmetry": 0.16, "isotope": "17O", "quadrupole_coupling_size_MHz": 8.95, "highest_NQR_line_MHz": 2.67}, "O3": {"Vzz_1e21_V_per_m2": -11.7, "asymmetry": 0.16, "isotope": "17O", "quadrupole_coupling_size_MHz": 7.23, "highest_NQR_line_MHz": 2.16}, "O4": {"Vzz_1e21_V_per_m2": -11.2, "asymmetry": 0.08, "isotope": "17O", "quadrupole_coupling_size_MHz": 6.94, "highest_NQR_line_MHz": 2.08}, "O5": {"Vzz_1e21_V_per_m2": -11.4, "asymmetry": 0.03, "isotope": "17O", "quadrupole_coupling_size_MHz": 7.07, "highest_NQR_line_MHz": 2.12}, "O6": {"Vzz_1e21_V_per_m2": -11.6, "asymmetry": 0.21, "isotope": "17O", "quadrupole_coupling_size_MHz": 7.16, "highest_NQR_line_MHz": 2.13}, "O7": {"Vzz_1e21_V_per_m2": -12.8, "asymmetry": 0.39, "isotope": "17O", "quadrupole_coupling_size_MHz": 7.94, "highest_NQR_line_MHz": 2.32}, "F1": {"Vzz_1e21_V_per_m2": 11.1, "asymmetry": 0.67}, "F2": {"Vzz_1e21_V_per_m2": -10.7, "asymmetry": 0.49}, "F3": {"Vzz_1e21_V_per_m2": 11.0, "asymmetry": 0.81}}}, "ground_state": {"method": "r²SCAN+U", "program": "dft", "energy_above_hull_meV_per_atom": 44, "magnetic_order": "ferromagnetic", "kind_of_order_is_decided_in_this_method": false}, "notes_on_the_results": {"notes": ["By Löwdin's projections, Mn2's d orbitals hold 4.93 electrons, and dxy + dx²−y² − (dxz + dyz)/2 − dz² is −0.06, with z along the axis of Vzz; Mn4's d orbitals hold 4.96 electrons, and dxy + dx²−y² − (dxz + dyz)/2 − dz² is +0.05, with z along the axis of Vzz; Mn5's d orbitals hold 4.92 electrons, and dxy + dx²−y² − (dxz + dyz)/2 − dz² is +0.04, with z along the axis of Vzz. These counts move charge from anions to cations, so they compare only between sites with like neighbours, and to about 0.03 electron. A positive imbalance makes Vzz more positive, but uneven p orbitals, which aren't counted, often outweigh it.", "At O1, O2, O3, O4, O5, O6, O7, F1, F2 and F3, a coarser mesh of k-points may change the gradient by up to a quarter, or by 0.04 × 10²¹ V/m² where it is small.", "Where the asymmetry is near 1, Vzz's sign and axis say little.", "The remaining notes are on the crystal's structure and ground state.", "Another structure of this formula, one from the Materials Project in space group Amm2, lies 10 meV per atom below the crystal.", "The electrons with a U may settle in several states, and this is the lowest that a search found in this cell.", "The crystal comes out as a metal with its U, which suits insulators: a U favours moments, and an order of charges or orbitals that would open a gap can be missed."]}, "run_times": {"this_property": ["r²SCAN+U single point with electric field gradients, 2 runs (24 atoms, spin-polarised): 4.0 min (360 k-points) and 7.2 min (800 k-points) on 16 vCPUs (Intel Xeon).", "r²SCAN+U single point (24 atoms, 360 k-points, spin-polarised): 8.5 min on 16 vCPUs (Intel Xeon).", "Together these used 5.3 vCPU-hours."]}}